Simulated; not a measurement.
{"formula": "Sr2CaPt9", "space_group": "R-3m", "property": "electric field gradients and quadrupole couplings", "method": {"name": "r²SCAN", "program": "dft", "known_error": "These runs use's own PAW data, which differ from the ground state's."}, "notes": ["The gradients are for atoms at rest. Vzz is the tensor's principal value of largest size. A coupling is the size of eQVzz/h, for the isotope's tabulated quadrupole moment Q (Stone, IAEA, INDC(NDS)-0833, 2021). A site's number counts its element's sites in the structure's order.", "Spin–orbit coupling is left out, which can move the gradients at and beside Pt. In our tests it moved some heavy elements' by next to nothing, and Bi's in Bi₂Se₃ by over half."], "caution": "Some of these results are doubtful; see the notes after them.", "structure": {"cell": {"a": 5.437, "c": 26.723}, "sites": [["Sr", "6c", 0, 0, 0.1407], ["Ca", "3a", 0, 0, 0], ["Pt", "3b", 0, 0, 0.5], ["Pt", "6c", 0, 0, 0.332], ["Pt", "18h", 0.1659, 0.8341, 0.2509]], "relaxed_in": "r²SCAN", "starting_structure": "a calculated one from the Open Quantum Materials Database"}, "values": {"sites": {"Sr": {"Vzz_1e21_V_per_m2": 0.22, "asymmetry": 0.0, "isotope": "87Sr", "quadrupole_coupling_size_MHz": 1.61, "highest_NQR_line_MHz": 0.269}, "Ca": {"Vzz_1e21_V_per_m2": 3.6, "asymmetry": 0.0, "isotope": "43Ca", "quadrupole_coupling_size_MHz": 3.55, "highest_NQR_line_MHz": 0.761}, "Pt1": {"Vzz_1e21_V_per_m2": -25.7, "asymmetry": 0.0, "Vzz_axis": "along c"}, "Pt2": {"Vzz_1e21_V_per_m2": -10.4, "asymmetry": 0.0, "Vzz_axis": "along c"}, "Pt3": {"Vzz_1e21_V_per_m2": -18.8, "asymmetry": 0.53, "Vzz_axis": "at 40° to its shortest bond (to Pt)"}}}, "ground_state": {"method": "r²SCAN", "program": "dft", "energy_above_hull_meV_per_atom": 32, "magnetic_order": "none"}, "notes_on_the_results": {"notes": ["By Löwdin's projections in the DFT code, Pt1's d orbitals hold 8.98 electrons, and dxy + dx²−y² − (dxz + dyz)/2 − dz² is +0.21, with z along the axis of Vzz; Pt2's d orbitals hold 9.06 electrons, and dxy + dx²−y² − (dxz + dyz)/2 − dz² is +0.26, with z along the axis of Vzz; Pt3's d orbitals hold 8.98 electrons, and dxy + dx²−y² − (dxz + dyz)/2 − dz² is +0.20, with z along the axis of Vzz. These counts move charge from anions to cations, so they compare only between sites with like neighbours, and to about 0.03 electron. A positive imbalance makes Vzz more positive, but uneven p orbitals, which aren't counted, often outweigh it.", "The gradient at Pt1, Pt2 and Pt3 is what is left of large parts that cancel.", "At Sr and Ca, a coarser mesh of k-points may change the gradient by up to a quarter, or by 0.04 × 10²¹ V/m² where it is small.", "We haven't compared a gradient at Pt1, Pt2 and Pt3 with measurement, so the known error doesn't cover it."]}, "run_times": {"this_property": ["r²SCAN single point with electric field gradients (12 atoms, 864 k-points): 70 s on 4 vCPUs (Intel Xeon).", "r²SCAN single point with electric field gradients on a coarser k-mesh as a check (12 atoms, 500 k-points): 61 s on 4 vCPUs (Intel Xeon).", "r²SCAN single point (12 atoms, 500 k-points): 46 s on 4 vCPUs (Intel Xeon).", "Together these used 12 vCPU-minutes."]}}